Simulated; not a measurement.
{"formula": "Ba2Si", "space_group": "Pnma", "property": "point defect", "of": {"defect": "interstitial H"}, "method": {"name": "HSE06 supercell at one k-point, with the atoms held where r²SCAN left them after a search in PBEsol, and corrected for its size", "program": "VASP 6.6.1, with our DFT code for the band gap and the permittivities, and pydefect 0.10.1 for the correction", "known_error": "Hydrogen's levels were 0.09 eV from measured ones on average in eight semiconductors."}, "notes": ["Only its likeliest places were calculated, so a lower one may have been missed. Only the nearest neighbours are listed, so longer bonds may be left out.", "A shallow level's depth isn't the hybrid's own, since the model takes its mass and permittivity from the study in r²SCAN."], "caution": "Some of these results are doubtful; see the notes after them.", "values": {"host_band_gap_eV": 0.3, "stable_charges": [1, 0], "transition_levels": [{"charges": "+1/0", "above_valence_band_eV": 0.3, "below_conduction_band_eV": 0.0, "kind": "shallow donor"}]}, "structure": {"cell": {"a": 8.465, "b": 5.411, "c": 10.121}, "sites": [["Ba", "4c", 0.0189, 0.25, 0.1715], ["Ba", "4c", 0.1464, 0.25, 0.5835], ["Si", "4c", 0.2492, 0.25, 0.9003]], "relaxed_in": "r²SCAN", "starting_structure": "a calculated one from the Materials Project"}, "ground_state": {"method": "r²SCAN", "program": "our DFT code", "energy_above_hull_meV_per_atom": 0, "magnetic_order": "none"}, "notes_on_the_results": {"notes": ["Charges from +1 to −1 were calculated, in a supercell of 48 atoms whose images lie 13.2 Å apart. There, at one mean-value k-point, away from Γ, VASP relaxed twelve defect structures with PBEsol, and then, with r²SCAN, the best at each charge that the defect held. A relaxation stops, often at its first step in the second functional, once it is predicted to gain under 4 meV more in the first or 8 meV in the second, and that gain is counted. One that runs out of steps may have up to 50 meV left. The size correction (after Kumagai and Oba) uses a static permittivity of 26 to 39 by axis, from our DFT code's perturbation theory with r²SCAN. That functional gives this crystal a direct gap of only 0.16 eV, so the permittivity is a rough one, from a coarse k-mesh that avoids the points of high symmetry.", "VASP then ran HSE06 on three of the defect's structures and on the perfect cell, with the atoms held. Those are the states that were stable in r²SCAN or might become so, and the hybrid hasn't tested any other charge. The valence-band top is the perfect cell's highest level, moved by r²SCAN's step from its k-point to the true top, and the gap of 0.3 eV is HSE06's by our DFT code.", "As the Fermi level rises through the gap, the defect's charge goes from +1 to 0. (+1/0) is shallow: no deeper state of its electron was found, and a hydrogen-like model with a calculated band mass of 0.27 free-electron masses binds it by under 0.01 eV. No negative state was found to be stable in the gap (though the crossing (+1/−1) lies only 0.06 eV inside the conduction band).", "Counting from the valence-band top, the study from r²SCAN's energies, in the same gap, has (+1/0) shallow, under 0.01 eV from the conduction-band bottom by a hydrogen-like model.", "At a charge of +1, it has 1 Si at 1.59 Å.", "In HSE06 some of the charge is in a band at a charge of 0, so that state is left out.", "These further numbers aren't settled. A state at a charge of 0 isn't counted, since some of the charge is in a band. If it is counted, then by HSE06's own states, at +1, 0 and −1, (+1/0) lies 0.28 eV inside the conduction band. The energy of so spread an electron depends on the cell. At its one k-point, the perfect crystal's lowest empty level lies 0.46 eV above the conduction-band bottom, and the electron gains up to 0.07 eV by exchange with itself.", "The remaining notes are on the crystal's structure and ground state.", "In r²SCAN, a gap as narrow as this crystal's is often half the real one, or less."]}, "run_times": {"this_property": ["Our DFT code, r²SCAN single point, 2 runs (12 atoms): 10 s (24 k-points) and 18 s (90 k-points) on 4 vCPUs (Intel Xeon).", "Our DFT code, HSE06 single point with band energies, 2 runs (12 atoms, 32 k-points): 69 s (bands at 2 k-points) and 92 s (bands at 4 k-points) on 32 vCPUs (Intel Xeon).", "Our DFT code, r²SCAN single point with band energies (12 atoms, 54 k-points, bands at 4 k-points): 15 s on 4 vCPUs (Intel Xeon).", "Our DFT code, r²SCAN DFPT permittivity and Born charges with their ground state (12 atoms, 24 k-points): 3.1 min on 16 vCPUs (Intel Xeon).", "Our DFT code, r²SCAN DFPT Γ-point phonons with their ground state (12 atoms, 24 k-points): 5.2 min on 16 vCPUs (Intel Xeon).", "pydefect, finite-size charge corrections, 14 runs: 2 to 4 s each on 4 vCPUs, summing to 33 s.", "Its runs, timed or not, include those on the perfect crystal, and the semilocal search for the defect's structures."]}}